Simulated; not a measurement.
{"formula": "Re2Te3S", "space_group": "P-1", "property": "orbital make-up of the electronic states", "method": {"name": "r²SCAN+rVV10, with Löwdin's projections of the states", "program": "our DFT code", "known_error": "In our tests on 61 crystals, our DFT code and VASP agreed within 0.05 eV on a centre and 1 point on a share nine times in ten, but another choice of orbitals often changes a share by 10 to 60% of itself, and typically moves a centre by 0.1 eV, or by 0.3 for an early metal's d and 0.7 for a metal's p."}, "notes": ["Our DFT code projects the states on free atoms' orbitals, made orthogonal by Löwdin's method, and our own script averages over energy, so counts and shares are approximate.", "A shell's centre is the mean energy of the middle 80% of its filled states, over all its element's atoms, and its marks are the means around their 10% and 90% points. Its count includes its share of the bonds, so a formally empty shell has one too.", "Energies are from the valence-band top, and states are counted down to −12 eV, or −17 for Te 5s, Te 5p and S 3p. A shell may have gaps between its marks, so its centre is a mean and needn't be a level. Weight in a distant band can pull a mark far out, and the centre too.", "The shares of the highest filled and the lowest empty state are means over any states that are degenerate with them. Those within 0.3 eV can differ, since a flatter band nearby can outweigh that state.", "The rest of the states lies in shells that aren't named, such as most elements' outer s, or in no orbital, as between the atoms. Most metals' empty p shells aren't projected on, so their neighbours' counts and shares take in part of that weight.", "These states are calculated without spin–orbit coupling, which would split Re 5d and Te 5p.", "The remaining notes are on the crystal's structure and ground state.", "Without spin–orbit coupling, a narrow gap in r²SCAN+rVV10 of a compound of Sb, Te, Hg or Tl can be too wide as well as too narrow."], "structure": {"cell": {"a": 6.9, "b": 7.087, "c": 7.002, "alpha": 91.07, "beta": 103.59, "gamma": 118.9}, "sites": [["Re", "2i", 0.0131, 0.1985, 0.0042], ["Re", "2i", 0.4236, 0.1762, 0.0113], ["Te", "2i", 0.2287, 0.8487, 0.7274], ["Te", "2i", 0.2489, 0.6305, 0.1986], ["Te", "2i", 0.2848, 0.4001, 0.7699], ["S", "2i", 0.222, 0.0976, 0.2536]], "relaxed_in": "r²SCAN+rVV10", "starting_structure": "a calculated one from the Open Quantum Materials Database"}, "values": {"filled_shells": {"Re 5d": {"electrons_per_atom": 5.9, "centre_eV": -3.13, "lower_mark_eV": -6.2, "upper_mark_eV": -0.9}, "Te 5s": {"electrons_per_atom": 1.8, "centre_eV": -11.68, "lower_mark_eV": -13.0, "upper_mark_eV": -6.9}, "Te 5p": {"electrons_per_atom": 4.1, "centre_eV": -3.47, "lower_mark_eV": -6.2, "upper_mark_eV": -1.1}, "S 3p": {"electrons_per_atom": 4.3, "centre_eV": -4.84, "lower_mark_eV": -6.7, "upper_mark_eV": -1.8}}, "shares_within_0.3_eV_of_the_valence_band_top_percent": {"Te 5p": 69, "Re 5d": 20, "S 3p": 7, "Te 5s": 1, "the rest": 3}, "shares_within_0.3_eV_of_the_conduction_band_bottom_percent": {"Re 5d": 59, "Te 5p": 29, "S 3p": 3, "Te 5s": 1, "the rest": 6}, "shares_of_the_highest_filled_state_percent": {"Te 5p": 82, "S 3p": 7, "Re 5d": 7, "the rest": 3}, "shares_of_the_lowest_empty_state_percent": {"Re 5d": 62, "Te 5p": 28, "S 3p": 2, "Te 5s": 1, "the rest": 7}}, "ground_state": {"method": "r²SCAN+rVV10", "program": "our DFT code", "energy_above_hull_meV_per_atom": 38, "magnetic_order": "none"}, "run_times": {"this_property": ["Our DFT code, r²SCAN+rVV10 single point with density of states (12 atoms, 5×5×5 k-mesh, 810-point k-mesh for the density of states): 1.9 min on 16 vCPUs (Intel Xeon)."]}}